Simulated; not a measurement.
{"formula": "PbZnTi2O6", "space_group": "C2/c", "property": "Bader charges", "method": {"name": "r²SCAN, with Bader's analysis of the density", "program": "our DFT code", "known_error": "In our tests on over 100 crystals, our DFT code's and VASP's mean charges of an element differed by 0.01 e in the median, and by about 0.3 e at most, in perchlorates, where our DFT code's match a calculation with all the electrons."}, "notes": ["Sites are numbered by element in the order of the structure's list, and are given only where an element's atoms differ by 0.05 e or more.", "A Bader charge is not an oxidation state: in a salt it's usually smaller, and in an alloy it also counts how the atoms share the space.", "Our own script averages the atoms' charges, and gives any maximum of the density on a bond between two like atoms of a non-metal or metalloid to those atoms.", "The values leave out spin–orbit coupling.", "The remaining notes are on the crystal's structure and ground state.", "In a wide-gap oxide of Ti, V, Nb, Ta, Mo or W, the gap in r²SCAN is typically 0 to 15% below the measured edge of absorption, by our tests."], "structure": {"cell": {"a": 9.214, "b": 11.103, "c": 6.312, "beta": 114.51}, "sites": [["Pb", "4e", 0, 0.1007, 0.25], ["Zn", "4e", 0, 0.7979, 0.25], ["Ti", "8f", 0.1428, 0.4229, 0.1679], ["O", "8f", 0.0984, 0.2764, 0.0496], ["O", "8f", 0.1157, 0.4554, 0.4501], ["O", "8f", 0.1368, 0.0766, 0.6924]], "relaxed_in": "r²SCAN", "starting_structure": "a calculated one from the Alexandria database"}, "values": {"mean_charges_e": {"Pb": 1.47, "Zn": 1.35, "Ti": 2.27, "O": -1.23}, "charges_of_unlike_sites_e": {"O1": -1.18, "O2": -1.26, "O3": -1.24}, "mean_basin_volumes_Å3": {"Pb": 22.8, "Zn": 11.6, "Ti": 7.9, "O": 16.1}}, "ground_state": {"method": "r²SCAN", "program": "our DFT code", "energy_above_hull_meV_per_atom": 70, "magnetic_order": "none"}, "run_times": {"this_property": ["Our DFT code, r²SCAN single point with Bader charges (20 atoms, 150 k-points): 21 s on 16 vCPUs (Intel Xeon)."]}}